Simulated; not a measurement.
{"formula": "NbCr2", "space_group": "Fd-3m", "property": "the elastic constants, and the bulk, shear and Young's moduli", "method": {"name": "small strains, starting from the crystal as relaxed in revPBE", "program": "our DFT code", "run_in": "revPBE", "as_run": ["Our DFT code strained the relaxed crystal, in revPBE."], "in_general": "The cell is strained slightly along each independent direction, its atoms are relaxed, and the elastic constants are read from the stresses, in the ground state's own method and magnetic order. The moduli are Hill's means for a dense polycrystal at 0 K. They say how a perfect crystal gives at first, and nothing of when it yields or breaks. Our DFT code, VASP or ABINIT gives the forces and stresses, and our own scripts fit the constants to them. Outside our DFT code they also relax the atoms, and they correct VASP's stress for its cutoff."}, "notes": ["Our DFT code strained the relaxed crystal, in revPBE."], "structure": {"origin_choice": 2, "cell": {"a": 6.976}, "sites": [["Nb", "8a", 0.125, 0.125, 0.125], ["Cr", "16d", 0.5, 0.5, 0.5]], "relaxed_in": "revPBE", "starting_structure": "a measured one from the Crystallography Open Database"}, "values": {"bulk_modulus_in_GPa": 220, "shear_modulus_in_GPa": 64, "Young's_modulus_in_GPa": 174}, "notes_on_the_results": {"notes": ["Elastic constants in GPa (atoms relaxed under strains of about 2%): C₁₁ = 295, C₁₂ = 183, C₄₄ = 69.5.", "A polycrystal, by Hill's mean: bulk modulus 220 GPa, shear modulus 63.6 GPa, Young's modulus 174 GPa, Poisson's ratio 0.37."]}, "run_times": {"this_calculation": ["Our DFT code, revPBE relaxation in a fixed cell for the elastic constants, 2 runs (6 atoms, 14×14×14 k-mesh, 3 steps): 11 to 12 s each on 16 vCPUs (AMD EPYC)."]}}